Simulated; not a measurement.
{"formula": "LiV3O3F7", "space_group": "P1", "property": "electric field gradients and quadrupole couplings", "method": {"name": "r²SCAN+U (U = 1 eV on V)", "program": "dft", "known_error": "In our tests on 74 crystals, none a known magnet or with a U, 83 quadrupole couplings lay typically 10% from the measured ones, but small ones can be far off, and in four salts with nearly degenerate d orbitals Fe's Mössbauer splittings were mostly 1.6 to 3 times too large."}, "notes": ["The gradients are for atoms at rest. Vzz is the tensor's principal value of largest size. A coupling is the size of eQVzz/h, for the isotope's tabulated quadrupole moment Q (Stone, IAEA, INDC(NDS)-0833, 2021). A site's number counts its element's sites in the structure's order.", "The gradients are those of the magnetic state, whose order, uneven filling of the orbitals or slight distortion can give a site a gradient or an asymmetry that the structure's symmetry forbids. Where it makes a site's atoms differ, the largest is given. An NQR line leaves out the hyperfine field of that order, which would split it.", "The remaining notes are on the crystal's structure and ground state.", "In our tests on five chlorides and bromides, the gap in r²SCAN with a U was up to 1.5 eV too narrow. We have tested no fluoride, whose gap may be several eV too narrow.", "r²SCAN+U can choose the wrong magnetic order, or give one to a crystal that really has none."], "caution": "Some of these results are doubtful; see the notes after them.", "values": {"sites": {"Li1": {"Vzz_1e21_V_per_m2": -0.168, "asymmetry": 0.54, "isotope": "7Li", "quadrupole_coupling_size_MHz": 0.162, "highest_NQR_line_MHz": 0.085}, "Li2": {"Vzz_1e21_V_per_m2": -0.166, "asymmetry": 0.48, "isotope": "7Li", "quadrupole_coupling_size_MHz": 0.16, "highest_NQR_line_MHz": 0.083}, "V1": {"Vzz_1e21_V_per_m2": -9.15, "asymmetry": 0.24, "Vzz_axis": "towards a neighbouring O", "isotope": "51V", "quadrupole_coupling_size_MHz": 11.5, "highest_NQR_line_MHz": 2.45}, "V2": {"Vzz_1e21_V_per_m2": -3.09, "asymmetry": 0.92, "Vzz_axis": "at 85° to its shortest bond (to O)", "isotope": "51V", "quadrupole_coupling_size_MHz": 3.88, "highest_NQR_line_MHz": 0.757}, "V3": {"Vzz_1e21_V_per_m2": 3.98, "asymmetry": 0.77, "Vzz_axis": "at 15° to its shortest bond (to O)", "isotope": "51V", "quadrupole_coupling_size_MHz": 5.01, "highest_NQR_line_MHz": 1.01}, "V4": {"Vzz_1e21_V_per_m2": 4.91, "asymmetry": 0.74, "Vzz_axis": "at 82° to its shortest bond (to O)", "isotope": "51V", "quadrupole_coupling_size_MHz": 6.18, "highest_NQR_line_MHz": 1.25}, "V5": {"Vzz_1e21_V_per_m2": 1.97, "asymmetry": 0.77, "Vzz_axis": "at 18° to its shortest bond (to O)", "isotope": "51V", "quadrupole_coupling_size_MHz": 2.48, "highest_NQR_line_MHz": 0.498}, "V6": {"Vzz_1e21_V_per_m2": -4.34, "asymmetry": 0.16, "Vzz_axis": "at 89° to its shortest bond (to O)", "isotope": "51V", "quadrupole_coupling_size_MHz": 5.46, "highest_NQR_line_MHz": 1.17}, "O1": {"Vzz_1e21_V_per_m2": 1.69, "asymmetry": 0.94, "isotope": "17O", "quadrupole_coupling_size_MHz": 1.04, "highest_NQR_line_MHz": 0.279}, "O2": {"Vzz_1e21_V_per_m2": 1.16, "asymmetry": 0.31, "isotope": "17O", "quadrupole_coupling_size_MHz": 0.717, "highest_NQR_line_MHz": 0.211}, "O3": {"Vzz_1e21_V_per_m2": -3.68, "asymmetry": 0.34, "isotope": "17O", "quadrupole_coupling_size_MHz": 2.28, "highest_NQR_line_MHz": 0.668}, "O4": {"Vzz_1e21_V_per_m2": 1.46, "asymmetry": 0.8, "isotope": "17O", "quadrupole_coupling_size_MHz": 0.901, "highest_NQR_line_MHz": 0.246}, "O5": {"Vzz_1e21_V_per_m2": -2.16, "asymmetry": 0.57, "isotope": "17O", "quadrupole_coupling_size_MHz": 1.33, "highest_NQR_line_MHz": 0.379}, "O6": {"Vzz_1e21_V_per_m2": -0.29, "asymmetry": 0.92, "isotope": "17O", "quadrupole_coupling_size_MHz": 0.18, "highest_NQR_line_MHz": 0.048}, "F1": {"Vzz_1e21_V_per_m2": 7.61, "asymmetry": 0.73}, "F2": {"Vzz_1e21_V_per_m2": 9.07, "asymmetry": 0.33}, "F3": {"Vzz_1e21_V_per_m2": 9.68, "asymmetry": 0.65}, "F4": {"Vzz_1e21_V_per_m2": 9.06, "asymmetry": 0.33}, "F5": {"Vzz_1e21_V_per_m2": 11.4, "asymmetry": 0.17}, "F6": {"Vzz_1e21_V_per_m2": 8.47, "asymmetry": 0.76}, "F7": {"Vzz_1e21_V_per_m2": 8.1, "asymmetry": 0.65}, "F8": {"Vzz_1e21_V_per_m2": 9.69, "asymmetry": 0.1}, "F9": {"Vzz_1e21_V_per_m2": 13.0, "asymmetry": 0.04}, "F10": {"Vzz_1e21_V_per_m2": 13.3, "asymmetry": 0.1}, "F11": {"Vzz_1e21_V_per_m2": 11.8, "asymmetry": 0.23}, "F12": {"Vzz_1e21_V_per_m2": 11.5, "asymmetry": 0.08}, "F13": {"Vzz_1e21_V_per_m2": 12.0, "asymmetry": 0.27}, "F14": {"Vzz_1e21_V_per_m2": 10.0, "asymmetry": 0.18}}}, "structure": {"cell": {"a": 7.32, "b": 7.229, "c": 8.165, "alpha": 77.55, "beta": 63.25, "gamma": 60.25}, "sites": [["Li", "1a", 0, 0, 0], ["Li", "1a", 0.2341, 0.5664, 0.5082], ["V", "1a", 0.134, 0.08, 0.5227], ["V", "1a", 0.397, 0.1014, 1.0095], ["V", "1a", 0.42, 0.5676, 0.0288], ["V", "1a", 0.6689, 0.0965, 0.4886], ["V", "1a", 0.6701, 0.5612, 0.5033], ["V", "1a", 0.9231, 0.5929, 0.9901], ["O", "1a", 0.0964, 0.6653, 0.9999], ["O", "1a", 0.4429, 0.2879, 0.0422], ["O", "1a", 0.58, 0.3616, 0.4721], ["O", "1a", 0.6655, 0.5118, 0.023], ["O", "1a", 0.9066, 1.0112, 0.5162], ["O", "1a", 0.927, 0.3757, 0.4859], ["F", "1a", -0.0011, 0.1031, 0.7748], ["F", "1a", 0.0434, 0.5329, 0.7444], ["F", "1a", 0.0776, 0.2889, 0.0453], ["F", "1a", 0.232, 0.6162, 0.2763], ["F", "1a", 0.2959, 0.0141, 0.2589], ["F", "1a", 0.3092, 0.8787, -0.0114], ["F", "1a", 0.33, 0.7664, 0.5428], ["F", "1a", 0.3568, 0.1639, 0.487], ["F", "1a", 0.5227, 0.5409, 0.7654], ["F", "1a", 0.4708, 0.13, 0.751], ["F", "1a", 0.7035, 0.8734, 0.9466], ["F", "1a", 0.676, 0.8107, 0.5409], ["F", "1a", 0.7271, 0.6472, 0.2539], ["F", "1a", 0.7872, 0.0383, 0.2475]], "relaxed_in": "r²SCAN+U (U = 1 eV on V)", "starting_structure": "a calculated one from the Materials Project"}, "ground_state": {"method": "r²SCAN+U", "program": "dft", "energy_above_hull_meV_per_atom": 32, "magnetic_order": "ferrimagnetic"}, "notes_on_the_results": {"notes": ["By Löwdin's projections, V1's d orbitals hold 3.08 electrons, and dxy + dx²−y² − (dxz + dyz)/2 − dz² is −0.70, with z along the axis of Vzz; V4's d orbitals hold 3.07 electrons, and dxy + dx²−y² − (dxz + dyz)/2 − dz² is +0.18, with z along the axis of Vzz; V6's d orbitals hold 3.08 electrons, and dxy + dx²−y² − (dxz + dyz)/2 − dz² is −0.23, with z along the axis of Vzz. These counts move charge from anions to cations, so they compare only between sites with like neighbours, and to about 0.03 electron. A positive imbalance makes Vzz more positive, but uneven p orbitals, which aren't counted, often outweigh it.", "Where the asymmetry is near 1, Vzz's sign and axis say little.", "The remaining notes are on the crystal's structure and ground state.", "The crystal's relaxation moved far from the starting structure.", "The electrons with a U may settle in several states, and this is the lowest that a search found in this cell."]}, "run_times": {"this_property": ["r²SCAN+U single point with electric field gradients (28 atoms, 150 k-points, spin-polarised): 3.5 min on 16 vCPUs (Intel Xeon).", "r²SCAN+U single point (28 atoms, 150 k-points, spin-polarised): 3.1 min on 16 vCPUs (Intel Xeon).", "Together these used 1.7 vCPU-hours."]}}